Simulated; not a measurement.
{"material": "amorphous Sn₆₄Ga₃₆ oxide", "family": "amorphous oxide semiconductors", "design": {"base": "Sn", "second": "Ga", "second_percent": 36, "third": null, "third_percent": 0, "fourth": null, "fourth_percent": 0}, "nominal_atomic_percent": {"Ga": 12.77, "O": 64.54, "Sn": 22.7}, "method": "One cell of this glass, which learned potentials quenched from the melt and DFT then relaxed. One cell's values scatter about the glass's. Springs kept the hot anions from pairing. So fast a quench leaves more disorder than a real glass has, and the composition may really crystallise or unmix. VASP then calculated the cells in r²SCAN+rVV10 at one k-point, without spin. A cell counts as relaxed if no force is over 0.15 eV/Å. A learned potential proposes how the ions follow a strain or a field, and directions in which it slides are pinned. That can leave one cell's modulus a fifth too high. The moduli are Voigt's averages, an upper bound. Neighbours are counted within 1.32 times the cation's usual distance to its three nearest anions, and their means are over the cations. The mean bond length averages each kind of bond's median. The formation energy is from the elements' crystals and molecules, whose runs had their own cutoff and k-meshes, with no correction. The electrons' responses are plain r²SCAN's. ε∞ is from our DFT code, by perturbation theory on a 3×3×3 mesh, with the cells as VASP had relaxed them. The ions' part of κ is VASP's, with Born charges from a finite field at one k-point. The spectrum is VASP's, of independent electrons on a 3×3×3 mesh, with the empty bands raised by HSE06's shift. Tauc's line is fitted where α is 30,000 to 200,000 per cm, and no gap is given where it ends well below the cells' lowest transitions. The index is at 633 nm, from our DFT code's ε∞, with that spectrum's dispersion.", "check_against_measurements": {"summary": "Against measurements on dense films and bulk glasses of oxides and oxynitrides, this method's mean error, and its root-mean-square error in a change, were: density 1% low and 5% (45 cases); Young's modulus 18% low and 21% (29 cases); index 1% high and 3% (34 cases); dielectric constant κ 3% low and 37% (76 cases); Tauc gap 13% low and 23% (31 cases, and 1 with no value). Over amorphous materials of all sorts, they were 1% high and 2% for 50 bond lengths, and 1% high and 13% for 53 coordination numbers. No formation energy or thermal conductivity was compared. Those cases had ε∞ from VASP's finite field at one k-point, so the index and κ with our DFT code's ε∞ haven't been compared with measurements.", "properties": {"density": {"bar": "met", "least_change_taken_as_resolved": "12%"}, "Young's modulus": {"bar": "missed, with an error in a change of 21% (23% among films), against a bar of 11% and 64% for predicting no change", "least_change_taken_as_resolved": "26%"}, "refractive index": {"bar": "missed, with an error in a change of 4.1% among films, against a bar of 3.5% and 19% for predicting no change", "least_change_taken_as_resolved": "7%"}, "dielectric constant κ": {"bar": "missed, with an error in a change of 37% (45% among films), against a bar of 15% and 90% for predicting no change", "least_change_taken_as_resolved": "57%"}, "mean bond length": {"bar": "missed, with an error in a change of 2.7% among films, against a bar of 2% and 22% for predicting no change", "least_change_taken_as_resolved": "4%"}, "mean coordination number": {"bar": "missed, with an error in a change of 13% (15% among films), against a bar of 10% and 69% for predicting no change", "least_change_taken_as_resolved": "17%"}}}, "atoms_in_the_cell": {"Ga": 12, "O": 64, "Sn": 23}, "density_g_per_cm3": 6.301, "youngs_modulus_gpa": 132.164, "mean_coordination": 5.6, "mean_bond_length_angstrom": 2.026, "formation_energy_ev_per_atom": -1.828, "static_dielectric_constant": 15.742, "refractive_index": 2.083, "bulk_modulus_gpa": 113.433, "shear_modulus_gpa": 50.606, "electronic_dielectric_constant": 4.15, "hse06_gap_between_levels_at_gamma_ev": 2.518, "failures": [], "structure_from_the_learned_potential": {"cubic_cell_side_angstrom": 10.662, "positions_angstrom": {"Ga": [[0.44, 4.972, 2.339], [8.888, 9.708, 6.928], [9.221, 5.013, 7.615], [3.866, 9.167, 6.349], [0.118, 8.397, 1.227], [4.601, 1.707, 4.295], [7.877, 4.62, 4.675], [1.017, 0.818, 6.454], [2.935, 8.643, 0.17], [9.997, 10.572, 10.128], [1.562, 3.45, 4.366], [1.112, 8.818, 8.587]], "O": [[4.413, 7.722, 7.544], [6.687, 4.907, 3.135], [5.413, 1.889, 2.64], [1.173, 5.258, 4.065], [0.068, 1.741, 0.158], [4.758, 8.51, 3.255], [6.489, 2.508, 8.261], [1.108, 1.514, 8.2], [1.771, 4.986, 8.952], [9.625, 6.296, 8.962], [10.597, 6.599, 1.474], [10.28, 9.816, 8.336], [4.878, 0.119, 8.041], [8.107, 2.927, 1.576], [10.516, 7.878, 5.121], [7.746, 4.302, 10.185], [6.804, 0.751, 4.64], [8.122, 2.8, 4.468], [6.156, 1.28, 0.134], [2.173, 8.369, 1.882], [6.714, 9.075, 9.931], [10.077, 0.141, 5.929], [7.648, 0.405, 7.27], [2.881, 0.756, 2.248], [1.823, 4.95, 0.953], [3.227, 1.804, 10.282], [7.946, 6.337, 5.582], [6.909, 6.127, 8.513], [1.183, 10.622, 3.786], [9.329, 8.856, 10.615], [5.277, 6.811, 1.405], [0.115, 5.135, 6.61], [3.546, 6.922, 10.146], [4.454, 9.647, 0.765], [6.892, 10.15, 2.317], [9.97, 3.579, 8.623], [4.177, 10.598, 4.635], [9.459, 0.854, 2.824], [5.332, 5.797, 5.439], [1.646, 7.493, 7.469], [0.585, 10.164, 0.866], [0.791, 3.032, 2.768], [7.712, 6.885, 0.73], [9.174, 5.384, 3.302], [2.493, 10.415, 6.83], [8.315, 9.205, 5.009], [0.822, 2.571, 5.796], [7.947, 4.079, 6.616], [2.688, 5.378, 6.384], [2.503, 9.744, 9.382], [5.541, 2.732, 5.601], [9.648, 8.633, 2.744], [3.724, 5.39, 2.962], [4.944, 4.201, 0.144], [3.336, 3.079, 4.546], [1.088, 7.763, 10.148], [9.923, 4.451, 0.739], [3.13, 2.819, 7.395], [4.673, 4.954, 7.939], [5.712, 8.78, 5.884], [7.956, 8.267, 7.604], [7.013, 7.649, 3.327], [2.724, 8.212, 5.039], [8.517, 0.979, 9.741]], "Sn": [[9.134, 2.81, 10.365], [4.425, 1.085, 0.991], [3.163, 6.336, 8.24], [0.462, 5.809, 10.301], [0.838, 1.19, 1.949], [2.913, 9.482, 3.386], [6.049, 4.245, 9.187], [8.159, 7.615, 9.533], [7.5, 1.563, 2.856], [1.321, 6.649, 5.586], [3.102, 0.935, 8.524], [5.306, 6.431, 3.457], [4.199, 4.088, 6.139], [6.324, 7.084, 6.819], [1.162, 3.53, 7.633], [9.962, 10.056, 4.085], [3.737, 5.499, 0.98], [6.34, 9.518, 4.186], [8.89, 7.301, 4.067], [7.32, 2.138, 6.3], [6.193, 8.579, 1.178], [7.961, 5.018, 1.51], [6.582, 0.461, 9.069]]}}, "structure_relaxed_by_dft": {"cubic_cell_side_angstrom": 10.656, "positions_angstrom": {"Ga": [[0.436, 4.968, 2.336], [8.88, 9.699, 6.913], [9.183, 5.039, 7.608], [3.883, 9.184, 6.372], [0.117, 8.4, 1.217], [4.585, 1.703, 4.286], [7.884, 4.607, 4.666], [0.996, 0.823, 6.455], [2.933, 8.638, 0.177], [10.008, 10.586, 10.105], [1.555, 3.467, 4.369], [1.126, 8.826, 8.568]], "O": [[4.426, 7.712, 7.557], [6.678, 4.9, 3.13], [5.417, 1.883, 2.634], [1.17, 5.276, 4.061], [0.069, 1.754, 0.166], [4.757, 8.504, 3.262], [6.475, 2.497, 8.242], [1.09, 1.522, 8.209], [1.768, 4.981, 8.948], [9.628, 6.303, 8.973], [10.584, 6.599, 1.473], [10.276, 9.815, 8.309], [4.861, 0.108, 8.01], [8.105, 2.92, 1.572], [10.51, 7.887, 5.127], [7.729, 4.301, 10.183], [6.798, 0.743, 4.637], [8.132, 2.779, 4.451], [6.138, 1.288, 0.111], [2.177, 8.351, 1.895], [6.704, 9.07, 9.91], [10.04, 0.178, 5.914], [7.636, 0.398, 7.26], [2.886, 0.771, 2.269], [1.828, 4.943, 0.956], [3.228, 1.804, 10.277], [7.952, 6.332, 5.583], [6.943, 6.086, 8.484], [1.185, 10.604, 3.792], [9.325, 8.868, 10.604], [5.271, 6.808, 1.41], [0.103, 5.15, 6.607], [3.549, 6.913, 10.146], [4.46, 9.641, 0.777], [6.895, 10.142, 2.311], [9.937, 3.581, 8.605], [4.167, 10.586, 4.657], [9.46, 0.842, 2.81], [5.334, 5.785, 5.442], [1.654, 7.485, 7.465], [0.615, 10.165, 0.854], [0.791, 3.031, 2.765], [7.701, 6.886, 0.723], [9.173, 5.375, 3.298], [2.465, 10.399, 6.836], [8.309, 9.195, 5.006], [0.811, 2.584, 5.798], [7.939, 4.061, 6.598], [2.689, 5.372, 6.379], [2.515, 9.75, 9.379], [5.535, 2.719, 5.601], [9.648, 8.628, 2.742], [3.719, 5.377, 2.97], [4.936, 4.185, 0.155], [3.33, 3.079, 4.546], [1.097, 7.766, 10.142], [9.915, 4.451, 0.73], [3.121, 2.823, 7.401], [4.677, 4.949, 7.939], [5.721, 8.765, 5.883], [7.951, 8.254, 7.6], [7.013, 7.64, 3.33], [2.727, 8.2, 5.049], [8.505, 0.984, 9.73]], "Sn": [[9.124, 2.814, 10.353], [4.421, 1.08, 0.995], [3.166, 6.328, 8.239], [0.47, 5.81, 10.299], [0.842, 1.191, 1.95], [2.911, 9.465, 3.403], [6.038, 4.219, 9.186], [8.164, 7.618, 9.527], [7.502, 1.552, 2.848], [1.321, 6.653, 5.59], [3.092, 0.945, 8.513], [5.3, 6.426, 3.465], [4.198, 4.079, 6.142], [6.327, 7.07, 6.816], [1.136, 3.537, 7.63], [9.958, 10.047, 4.085], [3.737, 5.496, 0.988], [6.342, 9.508, 4.186], [8.892, 7.294, 4.062], [7.317, 2.126, 6.283], [6.201, 8.571, 1.171], [7.955, 5.016, 1.509], [6.571, 0.453, 9.048]]}}, "run_times": ["melt and quench on the learned potential PET-MAD-S 1.6, 2 runs (96 to 104 atoms): 2,945 to 3,373 s each on 16 vCPUs (AMD EPYC).", "r²SCAN response to a field in our DFT code, 4 runs (96 to 104 atoms): 26 to 40 s each on one H100."]}